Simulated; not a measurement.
{"formula": "K4Np3S8", "space_group": "R-3m", "property": "Bader charges", "method": {"name": "r²SCAN+rVV10, with Bader's analysis of the density", "program": "our DFT code", "known_error": "In our tests on over 100 crystals, our DFT code's and VASP's mean charges of an element differed by 0.01 e in the median, and by about 0.3 e at most, in perchlorates, where our DFT code's match a calculation with all the electrons."}, "notes": ["Sites are numbered by element in the order of the structure's list, and are given only where an element's atoms differ by 0.05 e or more.", "A Bader charge is not an oxidation state: in a salt it's usually smaller, and in an alloy it also counts how the atoms share the space.", "Our own script averages the atoms' charges, and gives any maximum of the density on a bond between two like atoms of a non-metal or metalloid to those atoms.", "The values leave out spin–orbit coupling.", "The remaining notes are on the crystal's structure and ground state.", "A partly filled 5f shell has several states in r²SCAN, and a calculation can end in one that is up to 0.1 eV per atom above the lowest, with another gap and another ranking of the magnetic orders.", "The ground state's moments on neptunium are the spins alone, without the orbital moments that spin–orbit coupling brings. The real moments on neptunium, and their order, may be quite different, or they may vanish.", "r²SCAN puts the filled 5f levels of neptunium too high and the empty ones too low, so the real gap may be much wider than r²SCAN's.", "r²SCAN+rVV10 can choose the wrong magnetic order, or give one to a crystal that really has none."], "values": {"mean_charges_e": {"K": 0.82, "Np": 2.06, "S": -1.18}, "charges_of_unlike_sites_e": {"K1": 0.83, "K2": 0.76, "K3": 0.84}, "mean_basin_volumes_Å3": {"K": 21.5, "Np": 19.7, "S": 35.3}}, "structure": {"cell": {"a": 8.235, "c": 23.112}, "sites": [["K", "3a", 0, 0, 0], ["K", "3b", 0, 0, 0.5], ["K", "6c", 0, 0, 0.3574], ["Np", "9d", 0.5, 0, 0.5], ["S", "6c", 0, 0, 0.2271], ["S", "18h", 0.1497, 0.8503, 0.1031]], "relaxed_in": "r²SCAN+rVV10", "starting_structure": "a calculated one from the Alexandria database"}, "ground_state": {"method": "r²SCAN+rVV10", "program": "our DFT code", "energy_above_hull_meV_per_atom": 85, "magnetic_order": "antiferromagnetic"}, "notes_on_the_results": {"notes": ["The basins leave out 6% of the cell, where the density is under 0.001 electrons per bohr³."]}, "run_times": {"this_property": ["Our DFT code, r²SCAN+rVV10 single point with Bader charges (30 atoms, 54 k-points, spin-polarised): 10 min on 16 vCPUs (AMD EPYC)."]}}